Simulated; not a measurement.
{"formula": "TiPtAl", "space_group": "P6_3/mmc", "property": "surface energy and work function", "of": {"face": "(1 0 -1 2)", "termination": "PtAl, with 2 Ti at 0.37 Å beneath it as cut"}, "method": {"name": "r²SCAN on a slab", "program": "dft", "known_error": "In our r²SCAN tests on four faces of Fe and Ni, work functions were 0.25 to 1.0 eV too low, and Fe's mean surface energy matched measurement; other magnets' are untested."}, "notes": ["Those differ slightly, which adds to the error of any difference between the runs, and can by itself fail a check.", "The surface stress is rough: in our test on one face of a metal, it went from 0.8 to 1.9 N/m with the mesh and the thickness.", "The moments are sizes, for each element's outermost atoms, however deep those lie. Each is within a sphere whose radius is about 0.4 of its atom's shortest bond, so a change in that bond at the face changes the value by that alone.", "The cut breaks 14.5 Pt–Al (2.54 to 2.74 Å), 14.5 Ti–Al (2.87 to 2.90 Å), 14.5 Ti–Pt (2.87 to 2.90 Å) and 4.8 Ti–Ti (2.70 to 2.79 Å) bonds per nm², for the two new faces together.", "The slab is bare and stoichiometric. A learned potential (PET-OMat) chose its cut and starting positions, from which r²SCAN relaxed it. A reconstruction may have been missed, and no other thickness was tried.", "The values leave out spin–orbit coupling.", "The remaining notes are on the crystal's structure and ground state.", "A real form can lie above another if it is made at high pressure or temperature. DFT can also misrank two forms, as r²SCAN puts rutile above anatase, and hcp Co above bcc.", "r²SCAN can give a metal moments that are too large, or that the real one lacks, and can choose the wrong order."], "caution": "Some of these results are doubtful; see the notes after them.", "values": {"surface_energy_J_per_m2": 1.75, "work_function_eV": 4.35, "tensile_surface_stress_averaged_over_directions_N_per_m": 1.8, "outer_atoms_move_out_from_slab_middle_A": {"Al": -0.1, "Pt": -0.33}, "moment_within_spheres_of_topmost_atoms_μB": {"Ti": 0.71}, "their_moment_within_spheres_in_the_crystal_μB": {"Ti": 0.4}}, "structure": {"cell": {"a": 4.397, "c": 5.488}, "sites": [["Ti", "2a", 0, 0, 0], ["Pt", "2c", "1/3", "2/3", 0.25], ["Al", "2d", "1/3", "2/3", 0.75]], "relaxed_in": "r²SCAN", "starting_structure": "a calculated one from the Materials Project", "slab": {"atoms": 60, "thickness_A": 11.1, "surface_cell": {"a": 4.4, "b": 18.77, "gamma": 90.0}}}, "ground_state": {"method": "r²SCAN", "program": "dft", "energy_above_hull_meV_per_atom": 9, "magnetic_order": "antiferromagnetic"}, "notes_on_the_results": {"notes": ["The slab was started in the crystal's magnetic order, and no other was tried, but the spins of some Ti atoms near a face turned over.", "The remaining notes are on the crystal's structure and ground state.", "The crystal lies 9 meV per atom above another structure of this formula, one built by analogy with a form of HfPtAl, in space group P-62c.", "In its magnetic order, a distortion shifts atoms by up to 0.02 Å, which is averaged out in the structure that is given."]}, "run_times": {"this_property": ["The learned potential PET-OMat, first guess at the structure, which DFT may not use (12 atoms): 7 s on 4 vCPUs (Intel Xeon).", "The learned potential PET-OMat, screening and relaxations of candidate slabs, 4 runs: from 32 s (at most 96 atoms, 1 face) to 3.2 min (at most 96 atoms, 12 faces) on 16 vCPUs (AMD EPYC), summing to 5.2 min.", "r²SCAN relaxation in a fixed cell, 3 runs (spin-polarised, cell with vacuum, 5 steps): from 18 s (12 atoms, 81 k-points) to 2.1 min (36 atoms, 36 k-points) on 16 vCPUs (AMD EPYC), summing to 2.8 min.", "r²SCAN single point, 7 runs (spin-polarised): from 22 s (12 atoms, 169 k-points, cell with vacuum) to 2.5 min (12 atoms, 1,170 k-points) on 16 vCPUs, summing to 9.1 min.", "r²SCAN relaxation in a fixed cell (60 atoms, 18 k-points, spin-polarised, cell with vacuum, 8 steps): 91 min on 16 vCPUs (AMD EPYC).", "Together these used 29 vCPU-hours.", "These runs were for 4 cuts of its faces together."]}}